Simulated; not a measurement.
{"step": "Mo(CH3C(CH2)(CH3)N)((CH3)3CN)* → Mo((CH3)3CN)* + CH3C(CH2)(CH3)N*", "face": "β-Mo₂N(001)", "about": "Part of a network of reactions for the thermal atomic layer deposition of Mo2N on itself. The slab was cut from the crystal at rev-vdW-DF2's lattice (a = 4.244, c = 7.987 Å), and is 10.3 Å thick, with its lowest 67% of atoms held and Mo and N outermost. In rev-vdW-DF2 it had the lowest surface energy of 12 endings with the film's own formula, of 8 low-index faces that aren't polar, each in its smallest cell. In rev-vdW-DF2's tests of this slab with Cl, CO and an adatom, a finer k-mesh than the energies' moved an energy of adsorption by up to 0.03 eV (1.3%), a wider cell (where the site was the same) by 0.01 eV (0.4%), and more held layers by 0.01 eV (0.6%), where the percentages are of those energies' mean size. In rev-vdW-DF2 3.5% of the bulk crystal's phonon modes are imaginary, down to 125i cm⁻¹, so it may distort, though this slab didn't. By that functional's static energies this ending would take up more N wherever the film is stable, so a lone fragment here binds to a face that would probably be partly covered. Vibrations are taken on a rigid slab, so by the reduced mass the stretch of a bond to one of its N, other than H's, can be a quarter or more too low. The film is taken to be this form of the crystal, though it may grow in another, or be amorphous.", "method": "Plane-wave PAW DFT in our DFT code. rev-vdW-DF2 made the structures and vibrations, from starts that learned potentials proposed, and r²SCAN+rVV10, optB88-vdW and RPBE are single points on those structures. optB88-vdW is close kin to rev-vdW-DF2, so their agreement shows little, and RPBE has no dispersion, so it binds large fragments too weakly. A star marks what is adsorbed. Each fragment is alone in its cell on a clean face, where a film that grows is crowded and rough. Energies are electronic, with no zero-point energy unless they say so. The slab is Mo108N54, with its lowest 108 atoms held, in a cell of 1.62 nm² by 30 Å, with a dipole correction. Its k-mesh is 2×2 shifted for structures and 2×2 shifted for energies, which are extrapolated from a Gaussian smearing of 0.2 eV. Each energy had a search for lower electronic states. rev-vdW-DF2's also tested for a magnet, and the other methods have spin only where it found one. Wavenumbers are with the slab held still, so by the reduced mass the stretch of a bond to one of its atoms is too low, by up to about half where that atom is much the lighter. Reactants and products are each at their lowest found, and apart, from runs that aren't among those timed here. Atoms count as bonded within 1.22 times the sum of their covalent radii plus 0.1 Å, and hollows of different stacking aren't told apart.", "search": "The learned potential PET-MAD began 18 scans and 40 guesses with the bonds half made, and refined the lowest, which it also tried at 24 other places. Another learned potential climbed from 32 copies of the lowest tops. DFT tried 3 of the lowest paths, and a lower one may exist. Moves between sites and conformers are taken to be faster than the step. One calculator jumped between all these structures, which is the likely cause of any warning on its trajectory's energy.", "known_errors": ["Against 15 barriers of small molecules on Ru, Rh, Ir and NiAl, derived from measurements (three are those of functionals that match molecular beams, one of them RPBE), the mean absolute error was 0.41 eV (46% of the mean size) in rev-vdW-DF2, 0.50 (55%) in r²SCAN+rVV10, 0.35 (39%) in optB88-vdW and 0.16 (18%) in RPBE. On average rev-vdW-DF2 put the 7 from the gas 0.56 eV (77%) too low, the 5 splittings on the surface 0.29 eV (31%) too low and the 3 recombinations 0.28 eV (22%) too high. In rev-vdW-DF2, 29 differences between them of over 0.2 eV (0.87 on average) were 58% off, and 86% had the right sign. So rev-vdW-DF2 missed our pass mark (0.2 eV and 25%, with differences under 50% off and 85% right in sign). RPBE met it. Trends between faces are barely tested. No measured case had a halogen, a precursor or a large ligand, or was on Mo or a silicide.", "In all 26 whole reactions that were checked against tabulated enthalpies (of metal halides, carbonyls and RuO₄), all four methods put the way from the gaseous precursor to the film too far uphill, by a mean 1.6 to 1.9 eV a molecule (47% to 57% of the mean size). Their spread doesn't show this error, and how it's shared among the steps is unknown.", "A random 162 steps were searched again on PET-MAD alone, about three times as hard and from another seed. In rev-vdW-DF2 its top was over 0.1 eV lower (about 14% of a typical barrier) in 24, and that much higher in 11. Only 10 of the lower ones were converged saddles that lead to the products, and those were at most 0.5 eV lower.", "As a test of the program alone, VASP made r²SCAN+rVV10 single points on the same structures for 1099 steps of smaller fragments without spin. Its barriers differed from our DFT code's by a mean 0.004 eV (0.6% of their mean size), and by at most 0.03."], "outcome": "The top is a saddle that was converged on DFT's forces, with a negative curvature along its mode. DFT relaxations from its two sides gave the structures before and after it. Those could stop at 0.05 eV/Å, so either may be a shelf and no true minimum.", "top_above_the_reactants_eV": {"rev-vdW-DF2": 1.52, "r²SCAN+rVV10": 1.64, "optB88-vdW": 1.55, "RPBE": 1.7, "range": "0.18 eV, 11% of their mean size (0.12 eV without RPBE)"}, "reaction_energy_eV": {"rev-vdW-DF2": 1.12, "r²SCAN+rVV10": 1.35, "optB88-vdW": 1.19, "RPBE": 1.27, "range": "0.23 eV, 19% of their mean size (0.23 eV without RPBE)", "signs": "agree"}, "rates": {"about": "By transition-state theory, at kT/h over the highest in free energy of the top and the two sides, with no tunnelling, diffusion or count of equivalent paths. Where two fragments meet, a constant is per site, and is to be multiplied by both coverages. The adsorbate's atoms vibrate harmonically on a rigid slab, with imaginary modes and those under 50 cm⁻¹ raised to that, which understates the entropy of what is loosely bound.", "°C": [200, 300, 400], "forward": {"rev-vdW-DF2_zero_point_change_to_the_top_eV": -0.04, "rev-vdW-DF2_prefactor_over_the_top_at_300_°C_per_s": "7.5e+12", "log10_rate_constant_per_s": {"rev-vdW-DF2": [-2.9, -0.2, 1.8], "r²SCAN+rVV10": [-4.2, -1.1, 1.0], "optB88-vdW": [-3.2, -0.4, 1.6], "RPBE": [-4.9, -1.7, 0.5], "range": [2.0, 1.5, 1.3], "range_without_RPBE": [1.3, 0.9, 0.8]}}, "backward": {"rev-vdW-DF2_zero_point_change_to_the_top_eV": -0.04, "rev-vdW-DF2_prefactor_over_the_top_at_300_°C_per_s": "3.0e+12", "log10_rate_constant_per_s": {"rev-vdW-DF2": [8.6, 9.3, 9.8], "r²SCAN+rVV10": [9.8, 10.3, 10.6], "optB88-vdW": [9.0, 9.6, 10.1], "RPBE": [8.3, 9.1, 9.6], "range": [1.5, 1.2, 1.0], "range_without_RPBE": [1.2, 1.0, 0.8]}}}, "in_rev-vdW-DF2": {"apart": {"Mo(CH3C(CH2)(CH3)N)((CH3)3CN)*": "Mo to 4 Mo; C to 1 Mo; N to 1 Mo (×2)", "Mo((CH3)3CN)*": "Mo to 4 Mo; N to 1 Mo", "CH3C(CH2)(CH3)N*": "C to 1 Mo; N to 4 Mo"}, "along_the_path": {"before": {"eV_against_the_top_on_the_structures_mesh": -1.38, "parting_Mo1–N14_Å": 1.93, "bonded": "Mo to 4 Mo; C to 1 Mo; N to 1 Mo (×2)"}, "top": {"eV_against_the_top_on_the_structures_mesh": 0.0, "parting_Mo1–N14_Å": 2.79, "bonded": "Mo to 4 Mo; C to 2 Mo; H to 1 Mo; N to 2 Mo; N to 1 Mo"}, "after": {"eV_against_the_top_on_the_structures_mesh": -0.07, "parting_Mo1–N14_Å": 3.39, "bonded": "Mo to 4 Mo; C to 2 Mo; H to 1 Mo; N to 2 Mo; N to 1 Mo"}}, "at_the_top": {"bonds_to_the_slab_Å": {"Mo1–Mo(s)": [2.56, 2.68, 2.78, 2.89], "C2–Mo(s)": [2.24, 2.66], "H4–Mo(s)": [2.08], "N14–Mo(s)": [2.01, 2.3], "N28–Mo(s)": [2.04]}, "own_bonds_Å": {"C2–H4": 1.16, "C2–C5": 1.54, "C5–C6": 1.54, "C5–C10": 1.54, "C5–N14": 1.47, "C15–C19": 1.54, "C19–C20": 1.54, "C19–C24": 1.54, "Mo1–N28": 1.89, "C19–N28": 1.47}, "bader_charge_e": -1.41, "bader_charges_e": {"Mo1": 0.6, "C2": -0.33, "C5": 0.36, "C6": 0.02, "C10": -0.01, "N14": -1.12, "C15": 0.0, "C19": 0.37, "C20": 0.02, "C24": 0.02, "N28": -1.09}, "work_function_eV": {"clean": 4.16, "with_it": 3.59}, "d_band_centre_of_the_bonded_atoms_when_clean_eV": -0.32, "largest_move_of_a_slab_atom_Å": 0.31, "wavenumbers_cm-1": "64i 49 58 66 91 116 130 141 171 174 197 214 228 237 243 262 274 286 292 297 350 389 398 415 471 487 497 541 546 576 656 771 790 889 891 893 894 927 942 965 971 992 1002 1007 1092 1144 1159 1166 1189 1195 1208 1316 1318 1324 1347 1352 1376 1408 1413 1414 1420 1421 1429 1435 1439 1442 1448 2374 2847 2866 2876 2894 2907 2919 2957 2968 2969 2973 2986 2993 2996 2997 3014 3015", "structure_Å": "Mo1 0.00 0.00 1.52; C2 4.54 -1.21 1.71; H3 4.89 -2.01 2.39; H4 5.51 -0.57 1.70; C5 3.46 -0.33 2.35; C6 4.07 0.66 3.36; H7 4.61 0.13 4.16; H8 4.79 1.32 2.84; H9 3.29 1.29 3.81; C10 2.45 -1.22 3.10; H11 1.66 -0.59 3.55; H12 1.99 -1.96 2.42; H13 2.92 -1.77 3.93; N14 2.75 0.44 1.32; C15 -1.61 -0.06 4.22; H16 -2.13 -0.03 5.20; H17 -0.95 -0.94 4.23; H18 -1.01 0.86 4.14; C19 -2.62 -0.15 3.06; C20 -3.44 -1.45 3.17; H21 -2.79 -2.33 3.09; H22 -4.19 -1.48 2.36; H23 -3.98 -1.49 4.13; C24 -3.56 1.07 3.09; H25 -2.99 2.00 2.95; H26 -4.31 0.97 2.28; H27 -4.10 1.12 4.04; N28 -1.86 -0.17 1.81; Mo(s) 1.88 -0.19 -0.38; Mo(s) -2.33 -0.20 -0.17; Mo(s) -0.20 -2.17 -0.21; Mo(s) -0.32 1.84 -0.22; Mo(s) 6.01 -0.24 -0.29; Mo(s) 4.05 -2.27 -0.20; Mo(s) 3.87 1.79 -0.16"}}, "notes": ["Whatever has over nine atoms other than H is in a wider cell than the rest. Each energy is taken against its own cell's clean slab."], "doubts": ["Some of these results are doubtful; see the notes after them."], "notes_on_the_results": {"doubts": ["Mo(CH3C(CH2)(CH3)N)((CH3)3CN)* had the program's warning on its electronic state: density in vacuum.", "Mo((CH3)3CN)* had the program's warning on its electronic state: density in vacuum."]}, "run_times": ["a search for a fragment's poses with the learned potential PET-MAD (190 atoms): 1,749 s on 16 vCPUs (AMD EPYC).", "a search for a step's saddles with the learned potential PET-MAD (190 atoms): 1,163 s on 16 vCPUs (AMD EPYC).", "rev-vdW-DF2 search for a saddle and its ends in our DFT code, with the learned potential PET-MAD choosing the steps, 2 runs (190 atoms): 930 to 6,073 s each on 16 vCPUs (AMD EPYC, Intel Xeon).", "rev-vdW-DF2 relaxation of a slab in our DFT code (162 atoms): 446 s on 16 vCPUs (Intel Xeon).", "rev-vdW-DF2 single point on a slab in our DFT code, with a search for lower electronic states, 3 runs (162 to 190 atoms): 199 to 2,610 s each on 16 vCPUs (AMD EPYC, Intel Xeon).", "r²SCAN+rVV10 single point on a slab in our DFT code, with a search for lower electronic states, 2 runs (162 to 190 atoms): 310 to 519 s each on 16 vCPUs (AMD EPYC, Intel Xeon).", "optB88-vdW single point on a slab in our DFT code, with a search for lower electronic states, 2 runs (162 to 190 atoms): 121 to 177 s each on 16 vCPUs (AMD EPYC).", "RPBE single point on a slab in our DFT code, with a search for lower electronic states, 2 runs (162 to 190 atoms): 101 to 123 s each on 16 vCPUs (AMD EPYC, Intel Xeon).", "searches for saddles and their ends with a learned potential, and not DFT (190 atoms): 36 s on one shared H100.", "rev-vdW-DF2 force constants of an adsorbate by finite differences in our DFT code, 5 runs (190 atoms): 1,902 to 4,599 s each on 16 vCPUs (AMD EPYC, Intel Xeon)."]}